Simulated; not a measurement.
{"formula": "Li3AlH6", "space_group": "R-3", "property": "relaxed structure and formation energy", "method": {"name": "r²SCAN", "program": "dft", "known_error": "On compounds other than oxides and halides in our tests, it missed measured formation enthalpies by 0.06 eV per atom and volumes by 1.6% on average. Its competing phases and elements may have used one too. Put on one zero, their energies agreed within 0.13 meV per atom in nine of ten, but about one magnetic run in fifty ended in another state."}, "notes": ["A learned potential took the relaxation's first steps, and DFT finished it. No distortion of lower symmetry was looked for, except any that an order of spins or orbitals brings, so the crystal may be unstable against one.", "The hull is built from a list of measured and predicted phases of these elements, in the same method. Most of those were relaxed by a learned potential and then loosely by DFT, which in a few left the potential's cell as it was.", "The formation energy leaves out zero-point energy, which matters with so much hydrogen.", "A label such as Al1 counts that element's sites, in the structure's order.", "The formation energy is relative to bcc Li, fcc Al and H₂ molecules.", "The gap in r²SCAN is typically 20 to 30% too narrow, by our tests."], "values": {"formation_energy_eV_per_atom": -0.34, "energy_above_hull_meV_per_atom": 0, "cohesive_energy_eV_per_atom": 2.57, "band_gap_eV": 4.22, "gap_is_direct": false, "least_direct_gap_eV": 4.41, "density_g_per_cm3": 1.03, "volume_Å3_per_atom": 8.66, "magnetic_order": "none", "dimensions_of_bonding": 3, "is_polar": false, "nearest_neighbours_Å": {"Al–H": 1.73, "Li–H": 1.89}, "neighbours": {"Li": "6 H at 1.89 to 2.08 Å", "Al1": "6 H at 1.73 Å [AlH₆ octahedron]", "Al2": "6 H at 1.74 Å [AlH₆ octahedron, angles 86 to 94°]", "H1": "1 Al at 1.73 Å and 3 Li (1 at 1.92, 1 at 1.94 and 1 at 2.03 Å)", "H2": "1 Al at 1.74 Å and 3 Li (1 at 1.89, 1 at 1.99 and 1 at 2.08 Å)"}, "shortest_distances_of_other_pairs_Å": {"Li–Al": 2.79, "Li–Li": 2.92}, "lowest_mixture_of_other_formulas": [{"formula": "LiAlH4", "space_group": "P2_1/c", "share_of_atoms": 0.6, "formation_energy_eV_per_atom": -0.227, "structure_is_from": "our own calculations"}, {"formula": "LiH", "space_group": "Fm-3m", "share_of_atoms": 0.4, "formation_energy_eV_per_atom": -0.468, "structure_is_from": "the Materials Project"}], "energy_above_that_mixture_meV_per_atom": -16}, "measured": ["Measured at an unlisted temperature: a = 8.071 Å and c = 9.513 Å (Brinks and Hauback, Journal of Alloys and Compounds 354, 143, 2003; COD 1531168). That crystal had deuterium in place of hydrogen. The relaxed volume is 3.2% smaller. In the measured cell, the relaxed fractional coordinates put every atom within 0.03 Å of its measured place.", "Measured: density 1.02 g/cm³.", "Measured: formation enthalpy -298.5 kJ/mol, or -0.3094 eV/atom (least negative of the experimental literature values in a review).", "Measured: formation enthalpy -298.5 kJ/mol (least negative of the experimental literature values in a review).", "Measured: volume 8.94 Å³/atom (diffraction)."], "structure": {"cell": {"a": 7.984, "c": 9.411}, "sites": [["Li", "18f", 0.0431, 0.2685, 0.2078], ["Al", "3a", 0, 0, 0], ["Al", "3b", 0, 0, 0.5], ["H", "18f", 0.0227, 0.1828, 0.8883], ["H", "18f", 0.027, 0.195, 0.4003]], "relaxed_in": "r²SCAN", "before_relaxation": {"source": "a measured one, of the deuterated compound, from the Crystallography Open Database", "space_group": "R-3", "cell": {"a": 8.071, "c": 9.513}, "sites": [["Li", "18f", 0.0424, 0.2684, 0.2089], ["Al", "3a", 0, 0, 0], ["Al", "3b", 0, 0, 0.5], ["H", "18f", 0.0238, 0.182, 0.89], ["H", "18f", 0.0276, 0.1943, 0.3993]]}}, "notes_on_the_results": {"notes": ["Through its 6 H, Li shares edges with 4 Li and 2 Al, and corners with 4 Li (Li–H–Li 118 to 121°) and 2 Al. Through its 6 H, each Al shares edges with 6 Li, and corners with 6 Li.", "Another structure of this formula, one built by analogy with a form of Na₃AlH₆, in space group P2_1/c, lies 11 meV per atom above the crystal.", "The relaxed crystal is itself among the listed phases, one from the Materials Project, and the Materials Project or the COD lists a sample in its space group.", "No moments survive from a start with parallel spins.", "The band gap is indirect, from a point near k = (0.86, −0.85, 0.59) to a point near k = (0.35, −0.32, 0.74). The least direct gap lies at a point near k = (0.42, −0.33, 0.8). Here k is in the reciprocal axes of the conventional cell."]}, "run_times": {"relaxation_and_ground_state": ["r²SCAN single point, 2 runs (20 atoms): 8 s (250 k-points) and 10 s (54 k-points, spin-polarised) on 4 vCPUs (Intel Xeon).", "r²SCAN relaxation (20 atoms, 54 k-points, 6 steps): 6 s on 4 vCPUs (AMD EPYC 9R45).", "r²SCAN single point with band energies, 3 runs (20 atoms, 54 k-points): from 6 s (bands at 57 k-points) to 9 s (bands at 72 k-points) on 4 vCPUs (Intel Xeon 6975P-C), summing to 23 s.", "Together these used 3.1 vCPU-minutes."]}}